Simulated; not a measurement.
{"material": "amorphous SiO₂/largely crystalline HfO₂ with an oxide layer of 75% Tl and 25% Al", "family": "dipole layers between amorphous silica and largely crystalline hafnia", "design": {"dopant": "Al", "codopant": "Tl", "share": 75}, "added_cations_1e14_per_cm2": {"Al": 1.81, "Tl": 5.44}, "method": "Learned potentials made this structure. NEP89 quenched the two films, and PET-MAD relaxed them, and then, with every mass set to 25 u, melted the middle of the stack at 5000 K, held it at 3200 K for 4.5 ps, cooled it to 1400 K in 9 ps and then to 100 K, and relaxed it. r²SCAN at 500 eV (PAW, Γ point, dipole correction) then relaxed it for up to 12 steps, towards 0.12 eV/Å. Atoms tagged 0 stayed where the potentials put them, and those tagged 2 moved as one body. The undoped stacks' and crystalline oxides' values were calculated beforehand in the DFT code, with the same PAW files. A threshold shift is the vacuum step of a blank, which is the same stack with a layer of HfO₂, less this stack's.", "check_against_measurements": "This method missed its check: for six elements, differences between mean shifts were 0.32 V off, where 0.25 was allowed and predicting no change gives 0.44. That supports a large change's direction, and not its size. The other quantities are unchecked. Measured with Al alone, in other stacks: +40 mV for each 10¹⁴/cm² (Suarez-Segovia et al., IEEE Electron Device Letters), and +0.12 V for 0.56 nm of its oxide (Zheng et al., IEEE Transactions on Electron Devices, 2022). No measured shift was compared for Tl.", "limits": "There is no silicon channel, gate metal or fixed charge, and the layer was put at the interface by hand. The potentials have no explicit long-range electrostatics. PET-MAD's energies favour large dipoles more than r²SCAN's do, so it probably exaggerates differences between layers. The slab's free faces can set its gap. The melt's height is fixed by an assumed volume for each oxide, which the added thickness mostly repeats.", "note": "This is one small glass. Its step scatters from glass to glass by 0.6 to 1.2 V, depending on the layer, so only the mean of many is a prediction. A state's shares are as the DFT code divides it among the atoms, and another division would give other shares.", "zero_of_the_shifts": "The blank only adds HfO₂ to HfO₂, which should shift nothing, yet its vacuum step lies 0.26 ± 0.05 V from that of the stack with no layer, for an unknown cause. So the zero of these shifts is unsure by about that much, and those from the blank were mostly more negative than the measured ones.", "threshold_shift_of_all_cells_V": {"mean": -1.077, "standard_error": 0.091, "cells": 123, "mean_from_the_stack_with_no_layer": -0.815}, "r2SCAN": {"vacuum_step_hafnia_less_silica_eV": -1.944, "slab_gap_eV": 3.083, "highest_filled_state_shares": {"O": 0.85, "Si": 0.04, "Hf": 0.0, "Tl": 0.11, "Al": 0.0}, "lowest_empty_state_shares": {"O": 0.32, "Si": 0.01, "Hf": 0.14, "Tl": 0.52, "Al": 0.02}, "threshold_shift_V": 0.928, "largest_force_left_eV_per_angstrom": 0.257, "dopants": {"Al": {"effective_coordination_number": 3.92, "oxygen_bond_angstrom": 1.756, "share_of_its_oxygens_on_Si": 0.43, "share_of_its_oxygens_on_Hf": 0.57}, "Tl": {"effective_coordination_number": 4.22, "oxygen_bond_angstrom": 2.672, "share_of_its_oxygens_on_Si": 0.91, "share_of_its_oxygens_on_Hf": 0.14}}, "Si_O_Si_bridges": 45, "oxygens_on_one_Si": 8, "O_O_bonds": 0}, "structure_from_the_learned_potentials": {"cell_angstrom": [10.5, 10.5, 29.0], "elements": "O Si O O O Si Si Si Si O O Si O O O O Si O O O O O O Si O Si O O O O O Si O O O O Si O O Si O O Si O Si Si O O O Si Si Si Si O Si Si O Si O O O Si Si O O O O O O O O O O Hf O O O Hf Hf Hf O O O Hf O O O O Hf Hf Hf Hf O Hf Hf O O O O O Hf Hf O O O Hf Hf Hf O O O O O O O Hf O O O O O O O Hf O O Hf Hf Hf O O Hf O O O O Hf O O O O O O Hf Tl O Al O Tl Al Tl Tl Tl O O Tl O O", "tags": "10011101111111000001100011010111011110101011100001010001110100000111000122221112212121111111212211222121222122221112111221121212211122112211221211111111111111", "positions_angstrom": [[2.926, 0.953, 12.207], [4.524, 10.298, 5.822], [1.972, 4.996, 6.368], [3.31, 0.012, 9.778], [2.826, 4.872, 11.233], [2.839, 4.621, 12.878], [3.104, 3.962, 6.939], [8.929, 8.056, 11.432], [6.2, 7.891, 10.311], [8.413, 8.078, 16.346], [8.172, 7.288, 12.644], [7.126, 7.222, 15.801], [2.74, 2.542, 10.02], [7.478, 4.539, 10.731], [4.598, 0.019, 7.46], [3.506, 0.895, 5.159], [0.924, 6.164, 6.834], [7.426, 4.479, 6.216], [9.435, 8.549, 8.532], [0.446, 7.111, 13.25], [6.056, 6.389, 9.765], [1.912, 10.171, 6.764], [0.801, 6.593, 8.403], [9.848, 1.529, 6.167], [0.178, 7.064, 18.191], [6.2, 4.318, 11.71], [3.828, 8.836, 5.598], [9.428, 1.6, 12.004], [4.62, 3.964, 6.271], [1.224, 4.326, 13.235], [2.766, 6.052, 13.701], [9.744, 7.058, 8.977], [3.237, 8.404, 8.117], [5.099, 1.331, 14.208], [6.024, 5.624, 12.686], [6.399, 7.77, 14.424], [2.457, 1.058, 10.704], [7.57, 10.186, 7.416], [3.946, 3.66, 13.534], [2.565, 8.672, 6.642], [9.743, 9.425, 11.809], [9.697, 3.078, 6.573], [5.328, 2.903, 14.105], [5.401, 8.994, 9.475], [6.553, 7.134, 12.956], [2.15, 1.126, 6.042], [9.974, 0.565, 7.48], [9.91, 5.659, 6.45], [6.497, 2.114, 6.803], [3.512, 3.976, 9.996], [7.138, 0.727, 6.232], [9.854, 0.419, 11.038], [8.919, 4.444, 6.921], [8.658, 4.427, 8.54], [4.135, 9.626, 8.745], [7.25, 5.23, 9.194], [7.697, 8.499, 10.473], [1.098, 5.864, 13.995], [6.092, 4.233, 8.418], [0.887, 0.622, 10.49], [2.488, 2.455, 6.938], [8.942, 10.105, 8.298], [6.124, 3.7, 6.874], [1.508, 7.546, 6.16], [8.492, 1.073, 5.387], [8.208, 6.569, 8.745], [8.86, 0.326, 9.747], [9.967, 7.082, 10.61], [3.309, 4.565, 8.404], [6.03, 0.002, 5.286], [0.724, 1.404, 5.31], [4.981, 3.838, 10.718], [3.592, 2.751, 22.023], [5.342, 3.868, 22.304], [0.095, 5.278, 21.822], [5.335, 5.238, 23.773], [0.466, 5.624, 15.439], [7.08, 0.262, 19.71], [7.042, 5.432, 19.738], [7.095, 1.285, 23.414], [7.092, 0.028, 21.832], [8.802, 1.402, 19.985], [1.841, 10.488, 23.786], [5.301, 2.836, 18.48], [7.089, 8.002, 22.015], [5.271, 9.401, 20.185], [1.838, 9.41, 20.202], [3.524, 9.46, 18.172], [1.834, 8.163, 18.639], [3.588, 0.317, 19.696], [0.074, 5.629, 19.693], [1.954, 2.878, 18.306], [3.58, 5.278, 21.822], [8.85, 2.839, 18.493], [8.846, 3.866, 22.307], [8.839, 5.241, 23.774], [1.883, 1.415, 19.881], [8.943, 3.453, 16.351], [8.847, 10.489, 23.784], [5.342, 10.489, 23.787], [5.34, 9.119, 22.314], [3.537, 5.534, 19.674], [3.589, 0.027, 21.83], [3.438, 6.975, 18.211], [0.094, 2.751, 22.025], [3.586, 6.53, 23.408], [1.842, 3.869, 22.311], [0.098, 0.371, 19.717], [0.094, 0.029, 21.826], [0.088, 8.003, 22.018], [5.346, 2.431, 23.834], [1.834, 7.682, 23.837], [8.791, 4.152, 20.125], [5.385, 4.083, 20.147], [7.091, 1.764, 18.157], [3.593, 1.282, 23.414], [3.66, 1.686, 18.062], [10.497, 4.383, 18.156], [5.991, 7.238, 16.937], [1.845, 2.431, 23.841], [5.34, 7.679, 23.836], [1.799, 4.187, 20.056], [0.169, 9.551, 18.143], [7.087, 6.532, 23.403], [0.044, 1.816, 18.244], [7.085, 5.277, 21.818], [5.164, 8.202, 18.44], [8.84, 9.119, 22.31], [0.094, 1.28, 23.414], [1.492, 3.15, 16.403], [8.584, 6.678, 19.457], [8.991, 8.342, 18.294], [7.096, 2.752, 22.02], [8.836, 7.681, 23.835], [6.392, 3.146, 12.832], [5.438, 6.648, 19.743], [1.838, 9.119, 22.311], [3.588, 8.002, 22.024], [5.335, 1.422, 19.942], [3.67, 4.179, 18.22], [1.839, 5.239, 23.784], [8.843, 2.432, 23.841], [8.918, 9.392, 20.131], [0.088, 6.533, 23.408], [3.058, 0.351, 14.568], [5.669, 7.997, 11.878], [7.346, 4.239, 16.176], [7.048, 9.276, 18.343], [10.103, 3.752, 10.736], [0.111, 4.214, 16.377], [2.131, 7.896, 11.563], [10.48, 1.904, 14.141], [10.17, 8.914, 14.628], [5.925, 3.475, 15.508], [7.639, 5.75, 15.457], [5.76, 0.606, 11.911], [1.805, 6.705, 20.079], [6.972, 4.331, 17.987]]}, "structure_after_r2SCAN": {"cell_angstrom": [10.5, 10.5, 29.0], "elements": "O Si O O O Si Si Si Si O O Si O O O O Si O O O O O O Si O Si O O O O O Si O O O O Si O O Si O O Si O Si Si O O O Si Si Si Si O Si Si O Si O O O Si Si O O O O O O O O O O Hf O O O Hf Hf Hf O O O Hf O O O O Hf Hf Hf Hf O Hf Hf O O O O O Hf Hf O O O Hf Hf Hf O O O O O O O Hf O O O O O O O Hf O O Hf Hf Hf O O Hf O O O O Hf O O O O O O Hf Tl O Al O Tl Al Tl Tl Tl O O Tl O O", "tags": "10011101111111000001100011010111011110101011100001010001110100000111000122221112212121111111212211222121222122221112111221121212211122112211221211111111111111", "positions_angstrom": [[2.899, 0.992, 12.154], [4.524, 10.298, 5.822], [1.972, 4.996, 6.368], [3.286, -0.026, 9.79], [2.591, 4.916, 11.058], [2.413, 4.748, 12.685], [3.104, 3.962, 6.939], [9.007, 7.765, 11.636], [6.243, 7.914, 10.246], [7.91, 8.463, 16.032], [7.873, 7.298, 12.774], [6.671, 7.481, 15.621], [2.612, 2.514, 9.967], [7.34, 4.549, 10.752], [4.598, 0.019, 7.46], [3.506, 0.895, 5.159], [0.924, 6.164, 6.834], [7.426, 4.479, 6.216], [9.435, 8.549, 8.532], [-0.223, 7.091, 12.782], [6.026, 6.405, 9.718], [1.912, 10.171, 6.764], [0.801, 6.593, 8.403], [9.848, 1.529, 6.167], [-0.4, 7.448, 17.826], [6.004, 4.38, 11.682], [3.828, 8.836, 5.598], [9.369, 1.368, 12.131], [4.62, 3.964, 6.271], [0.787, 4.379, 12.91], [2.166, 6.222, 13.401], [9.618, 7.014, 8.892], [3.237, 8.404, 8.117], [4.566, 1.554, 14.334], [5.726, 5.701, 12.604], [5.845, 7.915, 14.28], [2.381, 1.03, 10.664], [7.57, 10.186, 7.416], [3.501, 3.855, 13.443], [2.565, 8.672, 6.642], [9.771, 9.244, 11.788], [9.697, 3.078, 6.573], [4.842, 3.086, 14.062], [5.482, 9.03, 9.367], [6.247, 7.22, 12.868], [2.15, 1.126, 6.042], [9.974, 0.565, 7.48], [9.91, 5.659, 6.45], [6.497, 2.114, 6.803], [3.379, 3.952, 9.95], [7.138, 0.727, 6.232], [9.805, 0.241, 11.096], [8.919, 4.444, 6.921], [8.658, 4.427, 8.54], [4.135, 9.626, 8.745], [7.203, 5.252, 9.166], [7.766, 8.305, 10.566], [0.515, 5.908, 13.551], [6.092, 4.233, 8.418], [0.833, 0.532, 10.514], [2.488, 2.455, 6.938], [8.942, 10.105, 8.298], [6.124, 3.7, 6.874], [1.508, 7.546, 6.16], [8.492, 1.073, 5.387], [8.089, 6.575, 8.503], [8.844, 0.276, 9.77], [9.793, 6.802, 10.493], [3.309, 4.565, 8.404], [6.03, 0.002, 5.286], [0.724, 1.404, 5.31], [4.815, 3.857, 10.695], [2.989, 3.175, 21.675], [4.739, 4.292, 21.956], [-0.507, 5.702, 21.474], [4.733, 5.663, 23.425], [-0.134, 5.805, 15.008], [6.483, 0.679, 19.364], [6.44, 5.864, 19.395], [6.492, 1.709, 23.066], [6.49, 0.452, 21.484], [8.209, 1.805, 19.692], [1.238, 10.912, 23.438], [4.718, 3.232, 18.071], [6.487, 8.426, 21.667], [4.682, 9.811, 19.835], [1.248, 9.813, 19.849], [2.961, 9.837, 17.828], [1.261, 8.548, 18.291], [3.011, 0.718, 19.332], [-0.515, 6.008, 19.324], [1.373, 3.246, 17.964], [2.978, 5.703, 21.475], [8.257, 3.219, 18.22], [8.243, 4.29, 21.959], [8.236, 5.665, 23.426], [1.312, 1.817, 19.535], [8.363, 3.658, 16.026], [8.245, 10.913, 23.436], [4.74, 10.913, 23.439], [4.737, 9.543, 21.966], [2.951, 5.922, 19.324], [2.986, 0.451, 21.482], [2.882, 7.358, 17.861], [-0.508, 3.176, 21.677], [2.983, 6.954, 23.06], [1.24, 4.293, 21.963], [-0.484, 0.763, 19.387], [-0.509, 0.453, 21.478], [-0.514, 8.427, 21.67], [4.743, 2.856, 23.486], [1.232, 8.106, 23.49], [8.22, 4.578, 19.806], [4.79, 4.501, 19.77], [6.521, 2.132, 17.829], [2.991, 1.706, 23.066], [3.074, 2.068, 17.692], [9.893, 4.762, 17.771], [5.658, 7.417, 16.881], [1.242, 2.855, 23.493], [4.737, 8.103, 23.488], [1.187, 4.591, 19.7], [-0.434, 9.937, 17.825], [6.484, 6.956, 23.055], [-0.547, 2.201, 17.95], [6.482, 5.702, 21.47], [4.608, 8.579, 18.139], [8.238, 9.544, 21.962], [-0.508, 1.704, 23.066], [0.874, 3.386, 16.054], [8.017, 7.084, 19.156], [8.397, 8.734, 18.004], [6.494, 3.176, 21.672], [8.233, 8.105, 23.487], [6.038, 3.258, 12.9], [4.822, 7.072, 19.488], [1.235, 9.544, 21.963], [2.985, 8.426, 21.676], [4.737, 1.839, 19.57], [3.064, 4.566, 17.868], [1.236, 5.664, 23.436], [8.241, 2.856, 23.493], [8.311, 9.807, 19.8], [-0.514, 6.957, 23.06], [2.32, 0.941, 14.436], [5.481, 8.066, 11.714], [6.823, 4.536, 15.937], [6.461, 9.688, 18.001], [9.965, 3.443, 10.582], [-0.502, 4.44, 16.011], [1.975, 7.762, 10.83], [9.252, 1.395, 14.453], [10.172, 8.633, 14.854], [5.332, 3.778, 15.474], [7.265, 6.033, 15.289], [5.513, 0.48, 12.19], [1.22, 7.102, 19.718], [6.486, 4.681, 17.72]]}, "run_times": ["melt and quench of 2 cells with the learned potential PET-MAD, 64 runs (158 atoms): 2,006 to 5,754 s each on 4 vCPUs (AMD EPYC, Intel Xeon).", "r²SCAN relaxation, 123 runs (158 atoms): 98 to 1,261 s each on 16 vCPUs (AMD EPYC, Intel Xeon).", "HSE06 single point, 4 runs (158 atoms): 378 to 661 s each on 16 vCPUs (AMD EPYC, Intel Xeon)."]}